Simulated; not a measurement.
{"material": "amorphous Zn₀.₈Ti₀.₂O₁.₂ on GaN", "family": "amorphous insulators on GaN and silicon carbide", "design": {"channel": "GaN", "host": "Zn", "guest": "Ti", "share": 0.2, "nitrogen": 0}, "what": "band alignment of amorphous Zn₀.₈Ti₀.₂O₁.₂ on GaN(0001)", "method": "The line-up is the mean of 10 stacks in r²SCAN, and the insulator's edges are the median of 6 vibrating cells in dielectric-dependent PBE0. All were quenched with the learned potential PET-MAD. The channel's edges are HSE06's, with spin–orbit coupling. The code is our DFT code, but for the channel's lattice and spin–orbit shift and the permittivity, which are VASP's. The interfaces are abrupt, with no interlayer. A stack has a gap if r²SCAN gives it over 0.3 eV at its one k-point. The others are averaged in, and the barriers are unsound if they are the majority. The optical permittivity is from r²SCAN in VASP.", "check_against_measurements": {"summary": "Barriers for holes were compared with 18 photoemission values from three groups, mostly of simple oxides on GaN. A change of insulator within one group's values was 0.63 eV off, against 1.03 eV for predicting no change, but among the metal oxides alone it was hardly better than predicting no change. Barriers for electrons failed the same check (1.6 eV off, no better than no change), and oxynitrides, the interface's own dipole and the other properties are unchecked.", "properties": {"barrier for holes": {"bar": "missed, with an error in a change of 0.63 eV, where 0.5 was allowed and predicting no change gives 1.03", "least_change_taken_as_resolved": "0.65 eV"}}, "failed": {"barrier for electrons": "an error in a change of 1.63 eV, against a bar of 0.50 and 1.60 for predicting no change"}}, "known_limit": "Against 12 measured cases on GaN and SiC, ten of this method's conduction edges were within about 0.8 eV, as often high as low. MgO's was about 3 eV too low, and that of an oxide of Al and Ti 1.5 eV too high. So a change in the barrier for electrons between insulators was no better than predicting none.", "caveats": ["By our own rule, a cell is partly crystallised if its cations' strongest Bragg peak is over half a perfect crystal's. Glassy ones have 0.15 to 0.4 of it, and some lie between.", "The hybrid's gaps of these glasses can miss those of real films by about 2 eV either way. Silica's is 9.9 eV against a measured 8.9 (Afanas'ev and Stesmans, 2000), and MgO's barriers on GaN are 2.3 eV for holes and 0.1 for electrons, against a measured 1.2 and 2.8 (Supardan and colleagues, 2019)."], "against_photoemission": "This very pair wasn't compared. In the check's ZnO on GaN, the barrier for holes is 0.71 eV below one group's measured value. This design may miss by another amount.", "percent_of_stacks_with_a_gap": 100.0, "channel_gap_ev": 3.154, "values": {"electron_barrier_ev": 0.204, "hole_barrier_ev": 0.605, "insulator_gap_ev": 3.963, "density_g_cm3": 4.894, "optical_permittivity": 4.154}, "standard_errors_of_sampling": {"electron_barrier_ev": 0.073, "hole_barrier_ev": 0.071, "insulator_gap_ev": 0.052, "density_g_cm3": 0.053, "optical_permittivity": 0.045}, "partly_crystallised_but_counted_with_the_rest": {"stacks": "0 of 10", "cells_of_the_glass": "0 of 6"}, "definitions": "The barrier for holes is the channel's valence edge less the insulator's, and that for electrons is the insulator's conduction edge less the channel's. By our own rule, the glass's valence edge passes over one filled level for every 20 anions, which in oxides usually puts it 0.2 to 0.7 eV under the highest, and with nitrogen can put it further. Its conduction edge passes over up to as many empty levels that are spread over fewer than ten atoms.", "run_times": ["r²SCAN and HSE06 on the channel's crystal in our DFT code (4 atoms): 11 s on 16 vCPUs (Intel Xeon).", "melt, quench and vibrations of the glass with PET-MAD, 6 runs (132 atoms): 2,173 to 2,420 s each on 4 vCPUs (AMD EPYC).", "r²SCAN relaxation of the glass in our DFT code, 6 runs (132 atoms): 250 to 1,624 s each on 16 vCPUs (AMD EPYC, Intel Xeon).", "levels of the glass in our DFT code, once with HSE06 and twice with dielectric-dependent PBE0, 6 runs (132 atoms): 538 to 2,288 s each on 16 vCPUs (AMD EPYC, Intel Xeon).", "melt and quench of the insulator on the channel with PET-MAD, 10 runs (309 atoms): 741 to 1,540 s each on 16 vCPUs (AMD EPYC, Intel Xeon).", "r²SCAN relaxation of the stack in our DFT code, 10 runs (399 atoms): 475 to 1,483 s each on 16 vCPUs (AMD EPYC, Intel Xeon)."]}